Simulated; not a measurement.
{"formula": "Li2B6O9F2", "space_group": "Cc", "property": "point defect", "of": {"defect": "interstitial O"}, "method": {"name": "DD-RSH-CAM supercell at one k-point, with the atoms held where r²SCAN left them after a search in PBEsol, and corrected for its size", "program": "VASP 6.6.1, with our DFT code for the band gap and the permittivities, and pydefect 0.10.1 for the correction"}, "notes": ["Charges from +2 to −2 were calculated, in a supercell of 114 atoms whose images lie 10.9 Å apart. There, at one mean-value k-point, away from Γ, VASP relaxed 23 defect structures with PBEsol, and then, with r²SCAN, the best at each charge that the defect held. A relaxation stops, often at its first step in the second functional, once it is predicted to gain under 4 meV more in the first or 8 meV in the second, and that gain is counted. One that runs out of steps may have up to 50 meV left. The size correction (after Kumagai and Oba) uses a static permittivity of 4.5 to 4.9 by axis.", "Each charge's spin was chosen at a k-point that splits degenerate levels, and in PBEsol unless another came close there, so a higher one may be the true one. Only its likeliest places were calculated, so a lower one may have been missed. Only the nearest neighbours are listed, so longer bonds may be left out.", "The remaining notes are on the crystal's structure and ground state.", "The gap in r²SCAN is typically 20 to 30% too narrow, by our tests."], "caution": "Some of these results are doubtful; see the notes after them.", "values": {"host_band_gap_eV": 11.29, "stable_charges": [2, 1, 0, -1, -2], "transition_levels": [{"charges": "+2/+1", "above_valence_band_eV": 0.39, "below_conduction_band_eV": 10.91}, {"charges": "+1/0", "above_valence_band_eV": 4.08, "below_conduction_band_eV": 7.21}, {"charges": "0/-1", "above_valence_band_eV": 5.19, "below_conduction_band_eV": 6.1}, {"charges": "-1/-2", "above_valence_band_eV": 6.34, "below_conduction_band_eV": 4.96}]}, "structure": {"cell": {"a": 4.817, "b": 16.19, "c": 10.027, "beta": 91.91}, "sites": [["Li", "4a", 0, 0.036, 0], ["Li", "4a", 0.0807, 0.2545, 0.17], ["B", "4a", -0.007, 0.0951, 0.707], ["B", "4a", 0.039, 0.3683, 0.6027], ["B", "4a", 0.2295, 0.2573, 0.4608], ["B", "4a", 0.245, 0.4663, 0.765], ["B", "4a", 0.3429, 0.1634, 0.8754], ["B", "4a", 0.4835, 0.148, 0.3419], ["O", "4a", 0.0235, 0.269, 0.3651], ["O", "4a", 0.1549, 0.4178, 0.868], ["O", "4a", 0.1813, 0.153, 0.7664], ["O", "4a", 0.192, 0.4442, 0.6355], ["O", "4a", 0.2514, 0.3057, 0.5701], ["O", "4a", 0.342, 0.1174, 0.9892], ["O", "4a", 0.3822, 0.1636, 0.2157], ["O", "4a", 0.3951, 0.4656, 0.3027], ["O", "4a", 0.4248, 0.1974, 0.4483], ["F", "4a", 0.1241, 0.054, 0.6004], ["F", "4a", 0.2654, 0.3597, 0.1516]], "relaxed_in": "r²SCAN", "starting_structure": "a calculated one from the Materials Project"}, "ground_state": {"method": "r²SCAN", "program": "our DFT code", "energy_above_hull_meV_per_atom": 0, "magnetic_order": "none"}, "notes_on_the_results": {"notes": ["VASP then ran DD-RSH-CAM on five of the defect's structures and on the perfect cell, with the atoms held. Those are the states that were stable in r²SCAN or might become so, and the hybrid hasn't tested any other charge. The valence-band top is the perfect cell's highest level, moved by r²SCAN's step from its k-point to the true top, and the gap of 11.3 eV is DD-RSH-CAM's by our DFT code. DD-RSH-CAM's share of exact exchange falls from 100% at short range to 44% at long range, which is the inverse of the crystal's electronic permittivity, and is half way between at 0.3 Å.", "As the Fermi level rises through the gap, the defect's charge goes from +2 to +1, then 0, then −1, then −2. (+2/+1) lies 0.39 eV above the valence-band top and 10.91 eV below the conduction-band bottom. (+1/0) lies 4.08 eV above the valence-band top and 7.21 eV below the conduction-band bottom. (0/−1) lies 5.19 eV above the valence-band top and 6.10 eV below the conduction-band bottom. (−1/−2) lies 6.34 eV above the valence-band top and 4.96 eV below the conduction-band bottom.", "Counting from the valence-band top, the study from r²SCAN's energies, in HSE06's gap of 8.1 eV, has (+1/0) at 1.59 eV; (0/−1) at 2.96 eV; (−1/−2) at 4.27 eV. That puts (+1/0) 6.52 eV, (0/−1) 5.15 eV and (−1/−2) 3.85 eV below HSE06's conduction-band bottom.", "At a charge of −2, it has 2 B at 1.49 to 1.52 Å and 1 Li at 1.86 Å, and 3 Li atoms have moved 1.1 to 1.3 Å towards it. At a charge of −1, with one unpaired electron and 71% of the atoms' spin on one O, it has 2 B at 1.50 Å. At a charge of 0, it has 1 B at 1.46 Å and 1 O at 1.53 Å. At a charge of +1, with one unpaired electron and 88% of the atoms' spin on one O, it has 1 O at 1.35 Å, and one Li atom has moved 1.3 Å away from it. At a charge of +2, it has 1 O at 1.28 Å, and one Li atom has moved 1.4 Å away from it.", "At a charge of +2, DD-RSH-CAM leaves a force of 5.6 eV/Å, net of any in the perfect cell, on an atom, so that state might gain up to some tenths of an eV by relaxing.", "In the study in r²SCAN, the last hole at a charge of +2 is bound hardly more deeply, if at all, than one that traps itself in the perfect crystal, which gains 1.26 eV with its self-interaction avoided. So it may belong or pass to the host, and that charge may not be stable. In our tests on nine oxides of Zn, Cd or main-group metals, DD-RSH-CAM's gap was always wider than the measured one, by 0.7 eV on average. So this gap may be too wide, and levels may lie nearer one edge or both than is given."], "on_the_method": {"known_error": "This sort of defect wasn't checked systematically, but donors' levels deeper than 0.1 eV were 0.4 eV from measured ones on average, and anion vacancies' 0.2 eV."}}, "run_times": {"this_property": ["Our DFT code, r²SCAN DFPT permittivity and Born charges with their ground state (38 atoms, 30 k-points, further k-points of its own for the field's response): 23 s on 16 vCPUs (AMD EPYC).", "Our DFT code, RPA@r²SCAN dielectric matrix at one q-point with its ground state (38 atoms, 3 k-points, 1,630 empty bands, 150 eV screening cutoff): 2.2 min on 16 vCPUs (Intel Xeon).", "Our DFT code, DD-RSH-CAM single point (38 atoms, 20 k-points): 2.8 min on 16 vCPUs (Intel Xeon).", "Our DFT code, DD-RSH-CAM's screened stand-in single point with band energies (38 atoms, 20 k-points, bands at 1 k-point): 3.6 min on 16 vCPUs (Intel Xeon).", "Our DFT code, r²SCAN single point (38 atoms, 30 k-points): 26 s on 4 vCPUs (Intel Xeon).", "Our DFT code, HSE06 single point with band energies (38 atoms, 20 k-points, bands at 1 k-point): 94 s on 16 vCPUs (AMD EPYC).", "Our DFT code, r²SCAN single point with band energies (38 atoms, 48 k-points, bands at 4 k-points): 9 s on 16 vCPUs (AMD EPYC).", "Our DFT code, r²SCAN DFPT Γ-point phonons, permittivity and Born charges with their ground state (38 atoms, 30 k-points, further k-points of its own for the field's response): 99 s on 16 vCPUs (AMD EPYC).", "pydefect, finite-size charge corrections, 23 runs: 2 to 4 s each on 4 vCPUs, summing to 55 s.", "Its runs, timed or not, include those on the perfect crystal, and the semilocal search for the defect's structures."]}}